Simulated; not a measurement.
{"formula": "Mg6GeO8", "space_group": "Fm-3m", "property": "point defect", "of": {"defect": "O vacancy", "site": ["O", "24e", 0.2274, 0, 0]}, "method": {"name": "HSE06 supercell at one k-point, with the atoms held where r²SCAN left them after a search in PBEsol, and corrected for its size", "program": "VASP 6.6.1, with our DFT code for the band gap and the permittivities, and pydefect 0.10.1 for the correction", "known_error": "Seven anion vacancies' levels were 0.5 eV from measured ones on average."}, "notes": ["Charges from +2 to 0 were calculated, in a supercell of 90 atoms whose images lie 10.3 Å apart. There, at one mean-value k-point, away from Γ, VASP relaxed seven defect structures with PBEsol, and then, with r²SCAN, the best at each charge that the defect held. A relaxation stops, often at its first step in the second functional, once it is predicted to gain under 4 meV more in the first or 8 meV in the second, and that gain is counted. One that runs out of steps may have up to 50 meV left. The size correction (after Kumagai and Oba) uses a static permittivity of 8.7. Of two sites it is on the one that is lowest at a charge of +2, by 0.95 eV in PBEsol. Its other charges were started only there, and on another site its levels may differ.", "The remaining notes are on the crystal's structure and ground state.", "The gap in r²SCAN is typically 20 to 30% too narrow, by our tests."], "caution": "Some of these results are doubtful; see the notes after them.", "structure": {"cell": {"a": 8.386}, "sites": [["Mg", "24d", 0, 0.25, 0.25], ["Ge", "4a", 0, 0, 0], ["O", "8c", 0.25, 0.25, 0.25], ["O", "24e", 0.2274, 0, 0]], "relaxed_in": "r²SCAN", "starting_structure": "a calculated one from the Alexandria database"}, "values": {"host_band_gap_eV": 6.18, "stable_charges": [2, 1, 0], "further_charges_may_be_stable": true, "transition_levels": [{"charges": "+2/+1", "above_valence_band_eV": 2.9, "below_conduction_band_eV": 3.28}, {"charges": "+1/0", "above_valence_band_eV": 3.38, "below_conduction_band_eV": 2.8}]}, "ground_state": {"method": "r²SCAN", "program": "our DFT code", "energy_above_hull_meV_per_atom": 11, "magnetic_order": "none"}, "notes_on_the_results": {"notes": ["VASP then ran HSE06 on three of the defect's structures and on the perfect cell, with the atoms held. Those are the states that were stable in r²SCAN or might become so, and the hybrid hasn't tested any other charge. The valence-band top is the perfect cell's highest level, moved by r²SCAN's step from its k-point to the true top, and the gap of 6.2 eV is HSE06's by our DFT code.", "As the Fermi level rises through the gap, the defect's charge goes from +2 to +1, then 0. (+2/+1) lies 2.90 eV above the valence-band top and 3.28 eV below the conduction-band bottom. (+1/0) lies 3.38 eV above the valence-band top and 2.80 eV below the conduction-band bottom. No negative state was found to be stable in the gap.", "Counting from the valence-band top, the study from r²SCAN's energies, in the same gap, has (+2/+1) at 2.85 eV; (+1/0) at 3.41 eV.", "At a charge of +2, its nearest Ge (at first 1.91 Å away) moves about 0.2 Å outwards, and its 4 nearest Mg (at first 2.11 Å away) move about 0.2 Å outwards. At a charge of +1, with one unpaired electron and 79% of the atoms' spin on one Ge and four O, its nearest Ge (at first 1.91 Å away) moves by under 0.05 Å on average, and its 4 nearest Mg (at first 2.11 Å away) move about 0.15 Å outwards. At a charge of 0, its nearest Ge (at first 1.91 Å away) moves about 0.2 Å inwards, and its 4 nearest Mg (at first 2.11 Å away) move about 0.1 Å outwards.", "No run was made at a negative charge, since the search stops where PBEsol shows no level of the defect's own for more electrons, so such a state isn't ruled out.", "HSE06 often makes so wide a gap too narrow, by a few tenths of an eV or, in the widest, by over 2 eV, so levels may lie further from one edge or both than is given, and one just inside the true gap may be missed."]}, "run_times": {"this_property": ["Our DFT code, r²SCAN single point (15 atoms, 4×4×4 k-mesh): 4 s on 4 vCPUs (AMD EPYC).", "Our DFT code, HSE06 single point with band energies (15 atoms, 4×4×4 k-mesh, bands at 1 k-point): 19 s on 16 vCPUs (AMD EPYC).", "Our DFT code, r²SCAN single point with band energies (15 atoms, 5×5×5 k-mesh, bands at 4 k-points): 4 s on 4 vCPUs (AMD EPYC).", "Our DFT code, r²SCAN DFPT Γ-point phonons, permittivity and Born charges with their ground state (15 atoms, 4×4×4 k-mesh, further k-points of its own for the field's response): 16 s on 16 vCPUs (AMD EPYC).", "pydefect, finite-size charge corrections, 9 runs: 2 to 3 s each on 4 vCPUs, summing to 20 s.", "Its runs, timed or not, include those on the perfect crystal, and the semilocal search for the defect's structures."]}}